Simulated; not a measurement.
{"material": "amorphous Si₇₆Al₂₄ oxide", "family": "silicate glasses and oxynitrides", "design": {"base": "Si", "second": "Al", "second_percent": 24, "third": null, "third_percent": 0, "fourth": null, "fourth_percent": 0, "nitrogen": 0}, "nominal_atomic_percent": {"Al": 8.33, "O": 65.28, "Si": 26.39}, "method": "One cell of this glass, which learned potentials quenched from the melt and DFT then relaxed. One cell's values scatter about the glass's. Springs kept the hot anions from pairing. So fast a quench leaves more disorder than a real glass has, and the composition may really crystallise or unmix. VASP then calculated the cells in r²SCAN+rVV10 at one k-point, without spin. A learned potential proposes how the ions follow a strain or a field, and directions in which it slides are pinned. That can leave one cell's modulus a fifth too high. The moduli are Voigt's averages, an upper bound. Neighbours are counted within 1.32 times the cation's usual distance to its three nearest anions, and their means are over the cations. The mean bond length averages each kind of bond's median. The formation energy is from the elements' crystals and molecules, with no correction. The electrons' responses are plain r²SCAN's. The spectrum is of independent electrons on a finer mesh, with the empty bands raised by HSE06's shift. Tauc's line is fitted where α is 30,000 to 200,000 per cm, and no gap is given where it ends well below the cells' lowest transitions. The index is at 633 nm, from ε∞ in a finite field, with that spectrum's dispersion.", "check_against_measurements": {"summary": "Against measurements on dense films and bulk glasses of oxides and oxynitrides, this method's mean error, and its root-mean-square error in a change, were: density 1% low and 5% (45 cases); Young's modulus 18% low and 21% (29 cases); index 1% high and 3% (34 cases); dielectric constant κ 3% low and 37% (76 cases); Tauc gap 13% low and 23% (31 cases, and 1 with no value). Over amorphous materials of all sorts, they were 1% high and 2% for 50 bond lengths, and 1% high and 13% for 53 coordination numbers. No formation energy or thermal conductivity was compared.", "properties": {"density": {"bar": "met", "least_change_taken_as_resolved": "12%"}, "Young's modulus": {"bar": "missed, with an error in a change of 21% (23% among films), against a bar of 11% and 64% for predicting no change", "least_change_taken_as_resolved": "26%"}, "refractive index": {"bar": "missed, with an error in a change of 4.1% among films, against a bar of 3.5% and 19% for predicting no change", "least_change_taken_as_resolved": "7%"}, "dielectric constant κ": {"bar": "missed, with an error in a change of 37% (45% among films), against a bar of 15% and 90% for predicting no change", "least_change_taken_as_resolved": "57%"}, "Tauc gap": {"bar": "missed, with an error in a change of 23%, against a bar of 9% and 39% for predicting no change", "least_change_taken_as_resolved": "26%"}, "mean bond length": {"bar": "missed, with an error in a change of 2.7% among films, against a bar of 2% and 22% for predicting no change", "least_change_taken_as_resolved": "4%"}, "mean coordination number": {"bar": "missed, with an error in a change of 13% (15% among films), against a bar of 10% and 69% for predicting no change", "least_change_taken_as_resolved": "17%"}}}, "atoms_in_the_cell": {"Al": 8, "O": 64, "Si": 26}, "density_g_per_cm3": 2.181, "youngs_modulus_gpa": 69.052, "mean_coordination": 4.0, "mean_bond_length_angstrom": 1.645, "formation_energy_ev_per_atom": -2.972, "static_dielectric_constant": 4.099, "refractive_index": 1.463, "tauc_gap_ev": 6.534, "bulk_modulus_gpa": 40.057, "shear_modulus_gpa": 28.471, "electronic_dielectric_constant": 2.117, "hse06_gap_between_levels_at_gamma_ev": 5.6, "failures": [], "structure_from_the_learned_potential": {"cubic_cell_side_angstrom": 11.476, "positions_angstrom": {"Al": [[10.397, 9.975, 0.73], [8.124, 0.774, 6.03], [5.062, 8.665, 4.53], [10.467, 6.173, 8.861], [5.631, 2.969, 6.3], [10.907, 7.746, 6.709], [4.636, 10.44, 7.419], [5.289, 1.656, 0.616]], "O": [[7.586, 0.06, 7.504], [8.629, 9.319, 8.696], [3.996, 0.502, 0.786], [7.219, 5.937, 6.151], [1.78, 6.079, 11.294], [5.111, 7.536, 5.84], [8.829, 6.121, 8.294], [4.109, 6.657, 10.39], [3.967, 8.193, 3.299], [3.604, 3.874, 3.969], [2.781, 1.775, 2.733], [9.222, 2.499, 8.657], [10.753, 5.215, 10.201], [11.395, 9.361, 1.997], [10.958, 9.35, 6.14], [3.249, 9.547, 7.839], [2.893, 2.098, 9.408], [9.237, 9.813, 4.162], [9.741, 0.319, 5.718], [4.952, 4.837, 5.853], [7.105, 11.414, 4.713], [6.816, 0.937, 0.839], [7.478, 2.432, 6.362], [4.64, 2.975, 7.685], [4.322, 9.495, 10.215], [8.687, 0.699, 10.495], [1.859, 6.633, 2.321], [5.443, 6.278, 8.114], [11.014, 10.431, 8.963], [6.828, 10.315, 10.763], [2.067, 8.114, 9.694], [2.849, 6.356, 4.694], [9.682, 6.855, 5.875], [6.384, 7.768, 10.121], [5.205, 1.641, 5.273], [8.795, 10.589, 1.112], [1.5, 8.6, 3.963], [0.207, 5.975, 7.395], [1.159, 3.425, 10.757], [1.999, 10.728, 9.9], [9.168, 4.278, 6.625], [0.94, 3.522, 8.159], [2.65, 4.26, 1.602], [4.906, 2.969, 1.702], [6.999, 3.807, 8.329], [0.421, 1.29, 9.352], [0.215, 10.88, 4.139], [4.684, 0.453, 8.289], [4.891, 10.377, 5.616], [6.066, 5.081, 10.385], [0.107, 4.769, 1.215], [7.686, 9.282, 6.205], [10.765, 7.9, 8.512], [2.41, 5.653, 8.722], [2.325, 4.528, 6.302], [7.761, 3.159, 10.749], [10.088, 8.808, 10.894], [10.197, 2.852, 11.23], [4.662, 11.438, 3.269], [5.368, 2.415, 10.144], [6.074, 9.604, 8.284], [6.605, 9.004, 3.819], [2.252, 10.665, 2.455], [11.387, 11.232, 11.474]], "Si": [[3.506, 3.207, 2.463], [9.036, 2.246, 10.3], [5.539, 6.449, 9.723], [10.111, 9.167, 9.359], [5.399, 0.191, 4.656], [1.473, 4.939, 7.614], [0.954, 9.885, 3.074], [2.557, 6.615, 10.022], [6.524, 3.644, 9.891], [5.898, 9.308, 9.982], [2.556, 7.461, 3.517], [1.359, 2.575, 9.413], [11.236, 4.098, 11.243], [7.61, 9.96, 7.674], [7.793, 11.352, 0.152], [3.368, 4.917, 5.146], [0.469, 11.281, 9.999], [2.881, 9.491, 9.407], [8.339, 3.269, 7.56], [4.354, 1.906, 8.827], [7.725, 9.751, 4.631], [5.695, 6.246, 6.53], [8.741, 5.876, 6.702], [10.458, 10.474, 5.09], [1.604, 5.434, 1.284], [3.367, 0.324, 2.253]]}}, "structure_relaxed_by_dft": {"cubic_cell_side_angstrom": 11.446, "positions_angstrom": {"Al": [[10.362, 9.934, 0.744], [8.1, 0.787, 6.007], [5.054, 8.654, 4.519], [10.425, 6.159, 8.839], [5.624, 2.978, 6.265], [10.903, 7.718, 6.686], [4.62, 10.402, 7.389], [5.271, 1.652, 0.585]], "O": [[7.533, 0.069, 7.47], [8.601, 9.31, 8.68], [3.984, 0.491, 0.756], [7.198, 5.914, 6.118], [1.766, 6.067, 11.271], [5.099, 7.538, 5.836], [8.79, 6.114, 8.266], [4.093, 6.637, 10.358], [3.954, 8.188, 3.292], [3.612, 3.857, 3.956], [2.775, 1.76, 2.714], [9.21, 2.484, 8.632], [10.707, 5.189, 10.17], [11.365, 9.315, 2.005], [10.952, 9.331, 6.133], [3.228, 9.514, 7.807], [2.887, 2.111, 9.374], [9.231, 9.789, 4.151], [9.719, 0.324, 5.72], [4.937, 4.831, 5.843], [7.093, 11.382, 4.693], [6.796, 0.938, 0.841], [7.464, 2.441, 6.335], [4.649, 2.973, 7.662], [4.303, 9.464, 10.186], [8.672, 0.675, 10.466], [1.845, 6.626, 2.329], [5.438, 6.259, 8.098], [10.987, 10.406, 8.943], [6.804, 10.292, 10.734], [2.042, 8.095, 9.669], [2.846, 6.342, 4.693], [9.662, 6.854, 5.85], [6.379, 7.742, 10.111], [5.196, 1.648, 5.245], [8.764, 10.548, 1.131], [1.492, 8.584, 3.985], [0.204, 5.973, 7.368], [1.162, 3.427, 10.736], [1.998, 10.713, 9.879], [9.162, 4.275, 6.609], [0.911, 3.514, 8.138], [2.621, 4.248, 1.609], [4.885, 2.96, 1.671], [6.992, 3.804, 8.312], [0.41, 1.294, 9.347], [0.224, 10.871, 4.128], [4.668, 0.439, 8.265], [4.886, 10.348, 5.59], [6.05, 5.057, 10.375], [0.085, 4.767, 1.224], [7.667, 9.253, 6.187], [10.73, 7.879, 8.488], [2.395, 5.629, 8.701], [2.32, 4.503, 6.285], [7.754, 3.139, 10.722], [10.059, 8.781, 10.871], [10.178, 2.825, 11.215], [4.664, 11.401, 3.239], [5.361, 2.394, 10.119], [6.049, 9.565, 8.26], [6.596, 8.97, 3.799], [2.25, 10.622, 2.439], [11.348, 11.192, 0.013]], "Si": [[3.496, 3.198, 2.45], [9.026, 2.222, 10.271], [5.529, 6.426, 9.707], [10.082, 9.143, 9.335], [5.39, 0.197, 4.632], [1.459, 4.923, 7.586], [0.953, 9.859, 3.074], [2.54, 6.598, 9.995], [6.515, 3.627, 9.87], [5.88, 9.276, 9.959], [2.548, 7.451, 3.523], [1.353, 2.576, 9.388], [11.2, 4.085, 11.224], [7.58, 9.937, 7.653], [7.77, 11.315, 0.161], [3.362, 4.898, 5.132], [0.465, 11.253, 9.985], [2.863, 9.468, 9.379], [8.329, 3.266, 7.538], [4.346, 1.898, 8.794], [7.715, 9.718, 4.611], [5.681, 6.238, 6.512], [8.718, 5.869, 6.669], [10.443, 10.456, 5.09], [1.584, 5.43, 1.293], [3.364, 0.31, 2.228]]}}, "run_times": ["melt and quench on the learned potential PET-MAD-S 1.6, 6 runs (98 atoms): 2,923 to 3,448 s each on 4 vCPUs (Intel Xeon).", "r²SCAN+rVV10 relaxation in VASP, 6 runs (98 atoms): 267 to 419 s each on 16 vCPUs (AMD EPYC, Intel Xeon).", "r²SCAN response to a field in VASP, 4 runs (98 atoms): 733 to 1,367 s each on 16 vCPUs (AMD EPYC, Intel Xeon).", "r²SCAN+rVV10 force constants in VASP, 4 runs (98 atoms): 367 to 685 s each on 16 vCPUs (AMD EPYC, Intel Xeon).", "r²SCAN+rVV10 elastic constants in VASP, 6 runs (98 atoms): 720 to 1,055 s each on 16 vCPUs (AMD EPYC, Intel Xeon).", "HSE06 levels in VASP, 4 runs (98 atoms): 103 to 165 s each on 16 vCPUs (AMD EPYC, Intel Xeon).", "r²SCAN optical spectrum in VASP, 4 runs (98 atoms): 388 to 696 s each on 16 vCPUs (AMD EPYC, Intel Xeon).", "r²SCAN response to a field in VASP (again, by damped steps, as the Born charges had missed their sum rule), 3 runs (98 atoms): 892 to 2,773 s each on 16 vCPUs (AMD EPYC, Intel Xeon)."]}